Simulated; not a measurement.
{"formula": "Sc4SnS2", "space_group": "Cmcm", "property": "relaxed structure and formation energy", "method": {"name": "r²SCAN", "program": "dft", "known_error": "On compounds other than oxides and halides in our tests, it missed measured formation enthalpies by 0.06 eV per atom and volumes by 1.6% on average. Its competing phases and elements may have used one too. Put on one zero, their energies agreed within 0.13 meV per atom in nine of ten, but about one magnetic run in fifty ended in another state."}, "notes": ["A learned potential took the relaxation's first steps, and DFT finished it. No distortion of lower symmetry was looked for, except any that an order of spins or orbitals brings, so the crystal may be unstable against one.", "The values with spin–orbit coupling rest on a further run, with no atom moved. All the others leave it out.", "The hull is built from a list of measured and predicted phases of these elements, in the same method. Most of those were relaxed by a learned potential and then loosely by DFT, which in a few left the potential's cell as it was.", "In our tests the cohesive energies of 22 transition metals missed by 0.4 eV per atom on average, and a compound carries its elements' errors in proportion.", "The states at the Fermi level are averaged over about 0.1 eV.", "A label such as Sc1 counts that element's sites, in the structure's order.", "The formation energy is relative to hcp Sc (ferromagnetic in r²SCAN, unlike the real metal; the moments lower that metal by about 40 meV per Sc atom), grey Sn and orthorhombic S₈.", "Our list of phases has no other structure of this formula, so none was compared."], "values": {"formation_energy_eV_per_atom": -1.483, "energy_above_hull_meV_per_atom": 19, "cohesive_energy_eV_per_atom": 5.09, "band_gap_eV": 0.0, "states_at_fermi_level_per_eV_per_atom": 0.61, "unenhanced_sommerfeld_coefficient_mJ_per_K2_per_mol_of_atoms": 1.45, "density_g_per_cm3": 4.19, "volume_Å3_per_atom": 20.52, "magnetic_order": "none", "formation_energy_with_spin_orbit_eV_per_atom": -1.484, "band_gap_with_spin_orbit_eV": 0.0, "states_at_fermi_level_with_spin_orbit_per_eV_per_atom": 0.61, "dimensions_of_bonding": 3, "is_polar": false, "nearest_neighbours_Å": {"Sc–S": 2.52, "Sc–Sn": 2.91}, "neighbours": {"Sc1": "4 S at 2.59 Å, 2 Sn at 3.38 Å and 2 Sc at 3.58 Å [ScS₄ square]", "Sc2": "2 S at 2.52 Å (148° apart), 2 Sn at 2.91 Å and 4 Sc at 3.39 Å", "Sc3": "3 S (1 at 2.52 and 2 at 2.57 Å), 2 Sn at 2.99 Å and 6 Sc at 3.31 to 3.58 Å", "Sn": "8 Sc (2 at 2.91, 4 at 2.99 and 2 at 3.38 Å)", "S": "6 Sc (2 at 2.52, 2 at 2.57 and 2 at 2.59 Å) [SSc₆ octahedron, angles 84 to 95°]"}, "shortest_distances_of_other_pairs_Å": {"Sn–Sn": 3.7}, "lowest_mixture_of_other_formulas": [{"formula": "ScS", "space_group": "P6_3/mmc", "share_of_atoms": 0.524, "formation_energy_eV_per_atom": -2.123, "structure_is_by_analogy": true}, {"formula": "Sc10Sn6S", "space_group": "P-31m", "share_of_atoms": 0.405, "formation_energy_eV_per_atom": -0.965, "structure_is_from": "our own calculations"}, {"formula": "Sc", "share_of_atoms": 0.071}], "energy_above_that_mixture_meV_per_atom": 19}, "structure": {"cell": {"a": 3.704, "b": 12.415, "c": 12.493}, "sites": [["Sc", "4a", 0, 0, 0], ["Sc", "4c", 0, 0.4224, 0.25], ["Sc", "8f", 0, 0.2633, 0.6174], ["Sn", "4c", 0, 0.1034, 0.25], ["S", "8f", 0, 0.3659, 0.0565]], "relaxed_in": "r²SCAN", "before_relaxation": {"source": "a calculated one from the Alexandria database", "space_group": "Cmcm", "cell": {"a": 3.708, "b": 12.415, "c": 12.535}, "sites": [["Sc", "4a", 0, 0, 0], ["Sc", "4c", 0, 0.4217, 0.25], ["Sc", "8f", 0, 0.2631, 0.6163], ["Sn", "4c", 0, 0.1039, 0.25], ["S", "8f", 0, 0.3661, 0.0569]]}}, "notes_on_the_results": {"notes": ["Through its 4 S, Sc1 shares edges with 4 Sc, and corners with 12 Sc (Sc–S–Sc 95 to 178°). Through its 2 S, Sc2 shares corners with 10 Sc (Sc–S–Sc 84 to 166°). Through its 3 S, Sc3 shares edges with 3 Sc, and corners with 9 Sc (Sc–S–Sc 84 to 178°). That count leaves out Sn.", "The relaxed crystal is itself among the listed phases, one from Alexandria.", "No lower state came from starting with parallel or opposed spins."]}, "run_times": {"relaxation_and_ground_state": ["The learned potential PET-MAD, first guess at the structure, which DFT may not use (14 atoms): 13 s on 4 vCPUs (AMD EPYC).", "r²SCAN single point, 2 runs (14 atoms): 12 s (180 k-points, light settings) and 17 s (40 k-points, spin-polarised) on 4 vCPUs (AMD EPYC).", "r²SCAN single point, 10 runs: from 9 s (14 atoms, 180 k-points, spin-polarised, light settings) to 23 s (28 atoms, 90 k-points, spin-polarised, light settings) on 16 vCPUs (AMD EPYC), summing to 2.5 min.", "r²SCAN relaxation (14 atoms, 180 k-points, 6 steps): 20 s on 16 vCPUs (AMD EPYC).", "r²SCAN single point with band energies (14 atoms, 192 k-points, bands at 147 k-points): 15 s on 16 vCPUs (AMD EPYC).", "r²SCAN single point with density of states (14 atoms, 96 k-points, 768-point k-mesh for the density of states): 16 s on 16 vCPUs (AMD EPYC).", "r²SCAN+SOC single point with density of states (14 atoms, 96 k-points, 768-point k-mesh for the density of states): 52 s on 16 vCPUs (AMD EPYC).", "Together these used 71 vCPU-minutes."]}}